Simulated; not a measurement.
{"formula": "NaH3Se2O6", "space_group": "P2_1/c", "property": "effective masses", "method": {"name": "r²SCAN without spin–orbit coupling or phonons, as the bare bands' conductivity masses, averaged over each edge's carriers at 300 K", "program": "The DFT code and BoltzTraP2 26.3.1", "known_error": "We have no test on bands as narrow as its holes', whose masses depend strongly on the functional, and whose real carriers often hop as small polarons, while in our tests the electrons' masses of 12 semiconductors were 8% off HSE06's."}, "notes": ["A carrier's mass is the harmonic mean over directions.", "The distance to the next band is the least at one k-point, among the states within 0.1 eV of the edge.", "Coordinates of k are in the reciprocal axes of the conventional cell.", "The remaining notes are on the crystal's structure and ground state.", "The gap in r²SCAN is typically 20 to 30% too narrow, by our tests."], "values": {"electron_mass_mₑ": 2.4, "electron_masses_by_direction_mₑ": {"at 18° from the normal to the bc plane": 1.6, "at 18° from c": 2.4, "along b": 4.8}, "electron_density_of_states_mass_mₑ": 4.3, "effective_density_of_conduction_states_at_300_K_per_cm3": 2.2e+20, "conduction_bottom_at": "near k = (0, 0.36, 0)", "distance_to_the_next_conduction_band_eV": 0.0, "hole_mass_mₑ": 5.8, "hole_masses_by_direction_mₑ": {"at 28° from the normal to the bc plane": 3.2, "at 10° from [10−1]": 9.3, "along b": 10}, "hole_density_of_states_mass_mₑ": 6.5, "effective_density_of_valence_states_at_300_K_per_cm3": 4.1e+20, "valence_top_at": "Γ", "distance_to_the_next_valence_band_eV": 0.0}, "structure": {"cell": {"a": 4.338, "b": 6.266, "c": 11.144, "beta": 109.01}, "sites": [["Na", "2a", 0, 0, 0], ["H", "2c", 0, 0, 0.5], ["H", "4e", 0.1904, 0.0628, 0.8099], ["Se", "4e", 0.3067, 0.6378, 0.8476], ["O", "4e", 0.0264, 0.1835, 0.7946], ["O", "4e", 0.1108, 0.6485, 0.9588], ["O", "4e", 0.4555, 0.6161, 0.361]], "relaxed_in": "r²SCAN", "starting_structure": "a calculated one from the Materials Project"}, "ground_state": {"method": "r²SCAN", "program": "dft", "energy_above_hull_meV_per_atom": 28, "magnetic_order": "none"}, "notes_on_the_results": {"notes": ["The remaining notes are on the crystal's structure and ground state.", "The crystal lies 28 meV per atom above another structure of this formula, one from the Materials Project in space group Pc."]}, "run_times": {"this_property": ["r²SCAN single point with band energies, 5 runs (24 atoms, 36 k-points): from 10 s (bands at 63 k-points) to 22 s (bands at 320 k-points) on 16 vCPUs (AMD EPYC), summing to 87 s.", "r²SCAN single point with band energies, 2 runs (24 atoms, 36 k-points): 12 s (bands at 13 k-points) and 12 s (bands at 2 k-points) on 4 vCPUs (AMD EPYC).", "BoltzTraP2, band interpolation and Boltzmann transport (24 atoms, 8 bands, 581 irreducible k-points): 30 s on 4 vCPUs (AMD EPYC).", "Together these used 27 vCPU-minutes."]}}